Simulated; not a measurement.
{"step": "Si–Si + HF → Si–F + H–Si", "site": "a vacancy of O", "place": "0.7 Å into the amorphous SiO₂ from interface 1, the upper (001) face of Si under SiO₂", "stack": "HfO₂/SiO₂ on Si(001)", "series": ["the step Si–Si + HF → Si–F + H–Si, at the O vacancy of amorphous SiO₂ in a stack of HfO₂/SiO₂ on Si(001), by its depth at interface 1, the upper (001) face of Si under SiO₂", "Si–Si + HF → Si–F + H–Si, at the vacancy that O100 leaves in a stack of HfO₂/SiO₂ on Si(001), and in stacks of the same bonding, by the channel's share of Ge"], "model": "The clean cell has 289 atoms and is 10.9 × 10.9 Å in the plane. It repeats 16 Å of Si, 6 Å of amorphous SiO₂, 10 Å of amorphous HfO₂ and 6 Å of amorphous SiO₂, with no vacuum. The cell is a periodic stack of 16 Å of Si(001), at its own r²SCAN lattice in the plane, and 10 Å of amorphous HfO₂, of about 9.5 g/cm³, with 6 Å of amorphous SiO₂ between them on each side. The channel's two faces have 24 Si–O and 4 Si–H bonds, and 2 Si–Si between their own atoms. The film has just enough oxygen to close every shell. The learned potentials NEP89 and PET-MAD melted the film and cooled it over about 160 ps, with restraints that kept the faces' chosen bonds, the layers and a small dipole, and kept it from crystallising. It was chosen from several such quenches for a clean gap and a weak field in the channel, in r²SCAN. r²SCAN made and undid 24 defects in it, to let it settle, and relaxed its atoms and its period. A real interface has many local structures, and this is only one model.", "method": "Plane-wave PAW DFT in our DFT code, with waves that fade out about a cutoff of 510 eV and end at 561, the one k-point (¼, ¼, ¼) and 0.01 eV of Gaussian smearing. A model of springs sketched routes for this step, with its possible partners and the sides from which they meet. A learned potential followed those, and proposed 3 routes. The meta-GGA r²SCAN took a single point at each one's top, and relaxed the ends of each, with all atoms free in a fixed lattice. It ran a climbing-image nudged elastic band of five inner images on 2 of them, and the one with about the lowest top is given, with a preference for the named bonds and for low ends. The screened hybrid HSE06 then relaxed that route's ends and band again. The values in the double range-separated hybrid HISS are single points on HSE06's structures. The values in r²SCAN+rVV10 and the GGA RPBE are single points on r²SCAN's structures. The periodic images of each stage's fitted dipole are removed by this study's own model of layered dielectrics. Every functional's start, top and end were solved with a search for lower electronic states. This is one step at one site of one model, and another mechanism can be lower. The energies have no vibrations, tunnelling or temperature.", "known_errors": "Against 10 measured activation energies of H₂'s reaction with dangling bonds and of the H's loss, with zero-point terms, HSE06 was 0.35 eV off on average (16% of their size). That missed our marks, but beat predicting no change between like cases. The others' mean misses were: HISS 0.36 eV (17%), r²SCAN 0.39 eV (18%). At the Si and Ge of a channel, its barriers counted from H₂ in the gas were on average 0.33 eV too low (21%), and its energies to free an H atom 0.48 eV too high (18%). Some of the measured barriers count from H₂ dissolved in the oxide, which could move that first error by 0.1 eV (6%) either way. Those are all in Si, SiGe, SiC or SiO₂, and no other material's, passivant's or step's energy was checked. In 162 cases drawn at random, a wider search from another seed found a top over 0.1 eV lower in r²SCAN for 11, by up to 1.05 eV (65% of its barrier). In 124 cases, VASP's r²SCAN barrier on the same structures differed by 0.01 eV on average (0.9%). A site alone was relaxed once from the clean stack's structure, with no search for lower forms. ", "notes": ["In HSE06 and r²SCAN the program warned that an end may lie above its minimum, which would make the barrier from it too low.", "In HSE06 the path dips at least 0.07 eV under its start on that side of the top, so the barrier from that dip is higher.", "In r²SCAN another route's start, with the reactants placed otherwise, lies 0.06 eV under this one's, so the barrier from there is that much higher."], "conventions": "The reaction energy is the end's less the start's. Each is this route's own local minimum, with the reactants or the products side by side, and their lowest form can lie well under it. Atoms keep their numbers in the clean stack, but for added ones and the site's own H, which follow those, and z runs across the layers. Each near atom is given in one periodic image, so a bond may cross the cell's edge. An IAO charge is an atom's charge in our DFT code's intrinsic atomic orbitals.", "bonds_in_HSE06": {"broken": ["Si89–Si275", "F290–H291"], "formed": ["Si89–F290", "Si275–H291"]}, "barrier_eV": {"HSE06": 1.16, "HISS": 1.29, "r²SCAN": 1.08, "r²SCAN+rVV10": 1.09, "RPBE": 0.95}, "reverse_barrier_eV": {"HSE06": 2.83, "HISS": 3.13, "r²SCAN": 2.8, "r²SCAN+rVV10": 2.77, "RPBE": 2.49}, "reaction_energy_eV": {"HSE06": -1.67, "HISS": -1.84, "r²SCAN": -1.72, "r²SCAN+rVV10": -1.68, "RPBE": -1.54}, "eV over the neutral site alone and HF in the gas": {"start": {"HSE06": -0.08, "HISS": -0.11, "r²SCAN": -0.27, "r²SCAN+rVV10": -0.42, "RPBE": 0.21}, "top": {"HSE06": 1.08, "HISS": 1.18, "r²SCAN": 0.82, "r²SCAN+rVV10": 0.67, "RPBE": 1.16}, "end": {"HSE06": -1.75, "HISS": -1.95, "r²SCAN": -1.98, "r²SCAN+rVV10": -2.1, "RPBE": -1.33}}, "agreement_of_the_functionals": {"spread_of_the_barrier": "0.34 eV, or 29% of HSE06's barrier", "all_give_the_reaction_energy_one_sign": true}, "paths": {"HSE06": {"distance_along_it_angstrom": [0.0, 1.47, 2.78, 3.4, 5.13, 6.94, 9.02], "uncorrected_energy_eV": [0.0, 0.04, 0.04, -0.07, 0.26, 1.15, -1.68], "lengths_angstrom": {"Si89–Si275": [2.46, 2.46, 2.46, 2.46, 2.52, 2.86, 3.68], "Si89–F290": [3.1, 3.03, 3.2, 3.09, 3.29, 2.1, 1.61], "Si275–H291": [3.34, 3.9, 4.22, 4.11, 2.8, 1.89, 1.44], "F290–H291": [0.94, 0.94, 0.93, 0.95, 0.93, 1.08, 2.11]}}, "r²SCAN": {"distance_along_it_angstrom": [0.0, 1.57, 2.85, 4.71, 5.9, 7.61, 8.47], "uncorrected_energy_eV": [0.0, 0.06, -0.02, 0.37, 1.07, -1.64, -1.73], "lengths_angstrom": {"Si89–Si275": [2.47, 2.47, 2.46, 2.58, 2.85, 3.64, 3.69], "Si89–F290": [3.11, 3.06, 3.07, 3.07, 2.15, 1.61, 1.61], "Si275–H291": [3.33, 3.96, 3.92, 2.37, 1.87, 1.44, 1.44], "F290–H291": [0.95, 0.94, 0.95, 0.94, 1.11, 1.99, 2.11]}}}, "hydrogen's_vibrations_in_r²SCAN": {"moving_atoms_with_all_others_held": ["H291"], "harmonic_modes_per_cm": {"start": [681, 792, 3377], "top": ["415i", 803, 1477], "end": [811, 842, 2462]}, "zero_point_energy_to_add_eV": {"barrier": {"H": -0.159, "D": -0.113}, "reverse_barrier": {"H": -0.114, "D": -0.08}, "reaction_energy": {"H": -0.046, "D": -0.032}}}, "rates": {"about": "Estimates as (kT/h) exp(−barrier/kT), with any zero-point term above, and with no entropy or tunnelling. They are for atoms that already lie as at that end, so the supply of a reactant isn't in them. A barrier under 0.15 eV has none, nor has a path with no top between its ends, or an end that is held or that lies over a dip. The isotope ratio is from the harmonic partition functions of the modes above. An error of 0.1 eV is a factor of 18 at 125 °C, and of 6 at 400 °C.", "forward at 125 °C": {"log10_per_second": {"HSE06": 0.2, "HISS": -1.4, "r²SCAN": 1.3, "r²SCAN+rVV10": 1.1, "RPBE": 2.9}, "spread_in_decades": 4.3, "rate_over_that_with_D_for_every_moving_H": 4.2}, "forward at 400 °C": {"log10_per_second": {"HSE06": 5.7, "HISS": 4.7, "r²SCAN": 6.3, "r²SCAN+rVV10": 6.2, "RPBE": 7.2}, "spread_in_decades": 2.5, "rate_over_that_with_D_for_every_moving_H": 2.5}, "reverse at 125 °C": {"log10_per_second": {"HSE06": -21.5, "HISS": -25.3, "r²SCAN": -21.1, "r²SCAN+rVV10": -20.7, "RPBE": -17.2}, "spread_in_decades": 8.1, "rate_over_that_with_D_for_every_moving_H": 2.8}, "reverse at 400 °C": {"log10_per_second": {"HSE06": -7.2, "HISS": -9.4, "r²SCAN": -7.0, "r²SCAN+rVV10": -6.7, "RPBE": -4.6}, "spread_in_decades": 4.8, "rate_over_that_with_D_for_every_moving_H": 2.0}}, "electrons_in_HSE06": {"gap of Si, eV": 1.13, "start": {"iao_charges": {"F290": -0.51, "H291": 0.46, "Si275": 1.46, "Si89": 0.49}}, "top": {"iao_charges": {"F290": -0.49, "H291": 0.26, "Si275": 1.36, "Si89": 0.78}}, "end": {"iao_charges": {"F290": -0.54, "H291": -0.22, "Si275": 1.61, "Si89": 1.1}}}, "ends_in_HSE06": {"start": [{"atom": "F290", "bonds_angstrom": {"H291": 0.942}}, {"atom": "H291", "bonds_angstrom": {"F290": 0.942}}, {"atom": "Si275", "bonds_angstrom": {"O205": 1.629, "O214": 1.638, "O103": 1.656, "Si89": 2.464}, "bond_angles_degrees": [99.6, 106.0, 106.4, 107.0, 113.1, 123.2]}, {"atom": "Si89", "bonds_angstrom": {"O98": 1.654, "Si83": 2.342, "Si86": 2.437, "Si275": 2.464}, "bond_angles_degrees": [96.3, 96.9, 98.4, 101.7, 108.5, 151.2]}], "end": [{"atom": "F290", "bonds_angstrom": {"Si89": 1.608}}, {"atom": "H291", "bonds_angstrom": {"Si275": 1.443}}, {"atom": "Si275", "bonds_angstrom": {"H291": 1.443, "O205": 1.621, "O214": 1.627, "O103": 1.64}, "bond_angles_degrees": [104.6, 105.5, 110.9, 111.3, 111.6, 112.5]}, {"atom": "Si89", "bonds_angstrom": {"F290": 1.608, "O98": 1.639, "Si86": 2.287, "Si83": 2.34}, "bond_angles_degrees": [100.1, 105.6, 107.2, 111.1, 115.6, 117.1]}]}, "near_atoms_in_HSE06_angstrom": {"start": {"H291": [-1.26, 0.43, 1.77], "F290": [-1.14, 0.33, 0.84], "Si275": [1.36, -1.01, 0.29], "Si89": [0.72, 0.36, -1.65], "O205": [0.38, -2.12, 0.97], "O98": [1.71, 1.65, -1.32], "O214": [1.98, -0.13, 1.53], "O107": [-1.96, -2.43, -0.13], "O103": [2.64, -1.84, -0.36], "O156": [0.63, 1.69, 2.89], "Si175": [-1.01, -2.93, 1.09], "Si254": [2.12, 1.17, 2.47], "Si86": [-0.96, 1.53, -2.97], "Si83": [1.76, -0.98, -3.26], "O105": [-2.68, 2.57, -0.48], "O262": [-1.69, 0.7, 3.34], "O120": [2.76, 2.36, 1.62], "Si96": [-2.58, -2.74, -1.62], "O242": [-1.74, -2.68, 2.55], "O289": [-3.4, 2.0, 2.02], "Si92": [3.41, -1.81, -1.84], "Si189": [-0.44, 1.46, 4.05], "Si90": [2.71, 2.8, -1.91], "Si94": [-2.06, 3.25, -1.83], "Si251": [-2.98, 3.16, 0.99], "Si138": [-3.31, 0.99, 3.25], "Si87": [-3.8, -1.12, -2.92], "O163": [-0.46, -1.53, 4.58], "Si78": [-2.43, 0.26, -4.3], "Si75": [0.32, -2.41, -4.45], "O201": [-4.17, -0.37, 2.96], "Si74": [3.05, 0.39, -4.61], "Si73": [0.25, 2.9, -4.54]}, "top, those over 0.1 Å from the start": {"H291": [0.0, 0.0, 0.0], "F290": [-0.78, 0.71, -0.2], "Si275": [1.45, -1.13, 0.43], "Si89": [0.6, 0.5, -1.76], "O205": [0.45, -2.23, 1.11], "O214": [2.14, -0.27, 1.64], "O156": [0.66, 1.57, 2.86], "Si86": [-1.0, 1.65, -3.11], "O262": [-1.67, 0.59, 3.45], "O289": [-3.3, 1.84, 1.93], "Si138": [-3.26, 0.9, 3.23], "Si73": [0.24, 2.99, -4.61]}, "end, those over 0.1 Å from the start": {"H291": [1.24, -0.26, -0.16], "F290": [-0.68, 0.13, -0.93], "Si275": [1.73, -1.31, 0.7], "Si89": [0.32, 0.67, -2.06], "O205": [0.53, -2.29, 1.16], "O98": [1.39, 1.75, -1.44], "O214": [2.37, -0.52, 1.98], "O107": [-1.81, -2.5, -0.09], "O103": [2.87, -2.1, -0.18], "O156": [0.75, 1.42, 2.89], "Si175": [-0.9, -3.05, 1.15], "Si254": [2.3, 0.99, 2.59], "Si86": [-1.14, 1.84, -3.38], "Si83": [1.63, -0.96, -3.11], "O105": [-2.6, 2.52, -0.56], "O262": [-1.64, 0.6, 3.42], "O120": [2.78, 2.09, 1.52], "O242": [-1.68, -2.8, 2.58], "O289": [-3.29, 1.85, 1.93], "Si92": [3.38, -1.81, -1.74], "Si189": [-0.35, 1.33, 4.04], "Si90": [2.56, 2.79, -1.96], "Si94": [-2.13, 3.34, -1.89], "Si251": [-2.9, 3.04, 0.94], "Si138": [-3.23, 0.9, 3.23], "Si78": [-2.57, 0.32, -4.4], "O201": [-4.1, -0.46, 2.95], "Si74": [2.92, 0.37, -4.56], "Si73": [0.23, 3.12, -4.74]}}, "other_routes_in_r²SCAN": ["Its top lies 0.00 eV over the given one's."], "run_times": ["r²SCAN relaxation in our DFT code (289 atoms): 156 s on 16 vCPUs (AMD EPYC).", "r²SCAN single point with a search for lower states in our DFT code (289 atoms): 184 s on 32 vCPUs (AMD EPYC).", "sketches of the reaction's routes from a model of springs: 5 s on 2 vCPUs (AMD EPYC).", "searches for saddles and their ends with a learned potential, and not DFT (290 atoms): 98 s on one shared H100.", "r²SCAN single point in our DFT code, 3 runs (290 atoms): 111 to 183 s each on 16 vCPUs (AMD EPYC, Intel Xeon 6975P-C).", "r²SCAN relaxation of a reaction's end in our DFT code, 6 runs (290 atoms): 191 to 408 s each on 16 vCPUs (AMD EPYC, AMD EPYC 9755).", "r²SCAN elastic band in our DFT code, 2 runs (290 atoms): 1,629 to 3,752 s each on 32 vCPUs (Intel Xeon).", "r²SCAN single point with a search for lower states in our DFT code, 4 runs (288 to 290 atoms): 20 to 27 s each on one H100.", "r²SCAN relaxation of a reaction's end in our DFT code (288 atoms): 20 s on one H100.", "HSE06 relaxation in our DFT code (289 atoms): 481 s on 32 vCPUs (AMD EPYC).", "HSE06 single point with a search for lower states in our DFT code, 5 runs (288 to 290 atoms): 73 to 79 s each on one H100.", "HSE06 relaxation of a reaction's end in our DFT code, 3 runs (288 to 290 atoms): 22 to 27 s each on one H100.", "HSE06 elastic band in our DFT code (290 atoms): 298 s on one H100.", "HISS single point with a search for lower states in our DFT code, 4 runs (288 to 290 atoms): 95 to 127 s each on one H100.", "HISS single point with a search for lower states in our DFT code (289 atoms): 100 s on one H200.", "RPBE single point with a search for lower states in our DFT code, 4 runs (288 to 290 atoms): 13 to 18 s each on one H100.", "RPBE single point with a search for lower states in our DFT code (289 atoms): 114 s on 32 vCPUs (AMD EPYC).", "r²SCAN+rVV10 single point with a search for lower states in our DFT code, 4 runs (288 to 290 atoms): 15 to 20 s each on one H100.", "r²SCAN+rVV10 single point with a search for lower states in our DFT code (289 atoms): 104 s on 32 vCPUs (AMD EPYC).", "r²SCAN displacements of hydrogen in our DFT code, 3 runs (290 atoms): 347 to 466 s each on 16 vCPUs (AMD EPYC, Intel Xeon, Intel Xeon 6975P-C)."]}